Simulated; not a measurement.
{"material": "amorphous SiO₂/largely crystalline HfO₂ with an oxide layer of Nb", "family": "dipole layers between amorphous silica and largely crystalline hafnia", "design": {"dopant": "Nb", "codopant": null, "share": 50}, "added_cations_1e14_per_cm2": {"Nb": 7.26}, "method": "Learned potentials made this structure. NEP89 quenched the two films, and PET-MAD relaxed them, and then, with every mass set to 25 u, melted the middle of the stack at 5000 K, held it at 3200 K for 4.5 ps, cooled it to 1400 K in 9 ps and then to 100 K, and relaxed it. r²SCAN in our DFT code at 500 eV (PAW, Γ point, dipole correction) then relaxed it for up to 12 steps, towards 0.12 eV/Å. Atoms tagged 0 stayed where the potentials put them, and those tagged 2 moved as one body. The undoped stacks' and crystalline oxides' values were calculated beforehand in our DFT code, with the same PAW files. A threshold shift is the vacuum step of a blank, which is the same stack with a layer of HfO₂, less this stack's.", "check_against_measurements": {"summary": "This method missed its check against measured shifts twice. At first, against the stack with no layer, only three of La, Al, Y, Mg and Sc had the right sign, where four were asked. The blank was brought in after that, and Ti, Ta, Sr and three lanthanides were tried, the last with Y standing in for them in the melt. Differences between layers were then 0.32 V off (root mean square), where 0.25 was allowed and predicting no change gives 0.44. Against the blank, ten of the 11 shifts were too negative, and two of the three measured as positive weren't reproduced. The most negative shift was about twice the largest reported for it, and for the four new elements with negative measured shifts, differences were no better than predicting none. So the check supports a large change's direction, and not its size. Most measured doses are unknown, and two values are inferred from abstracts. The other elements, and the gap, thickness and energy, are unchecked.", "properties": {"threshold shift": {"bar": "missed, with differences between layers 0.32 V off, where 0.25 was allowed and predicting no change gives 0.44, and two of three measured positive shifts not reproduced", "least_change_taken_as_resolved": "0.75 V"}}}, "limits": "There is no silicon channel, gate metal or fixed charge, and the layer was put at the interface by hand. The potentials have no explicit long-range electrostatics. PET-MAD's energies favour large dipoles more than r²SCAN's do, so it probably exaggerates differences between layers. The slab's free faces can set its gap. The melt's height is fixed by an assumed volume for each oxide, which the added thickness mostly repeats.", "zero_of_the_shifts": "The blank only adds HfO₂ to HfO₂, which should shift nothing, yet its vacuum step lies 0.26 ± 0.05 V from that of the stack with no layer, for an unknown cause. So the zero of these shifts is unsure by about that much, and those from the blank were mostly more negative than the measured ones. This layer's mean shift is negative from the blank and positive from the stack with no layer, so the calculation doesn't show which way it moves a threshold.", "cells": 128, "threshold_shift_V": {"mean": -0.194, "standard_error": 0.054}, "added_thickness_angstrom": {"mean": 3.385, "standard_error": 0.024}, "slab_gap_r2SCAN_plus_HSE06_opening_eV": {"mean": 4.133, "standard_error": 0.041}, "energy_per_cation_from_crystalline_oxide_eV": {"mean": -0.007, "standard_error": 0.033}, "single_cells_shifts_V": [-0.73, -0.67, 0.18, -0.51, -0.4, 0.69, 0.13, -0.45, -0.27, -0.53, -0.47, -0.51, -0.04, -0.26, 0.43, -0.31, -0.75, -0.41, 0.64, 0.25, -0.08, 0.16, -0.52, 0.62, 1.04, 0.62, -1.23, -0.62, -0.12, 0.58, 0.69, -0.77, -0.44, -0.4, 0.46, 0.15, -1.38, -0.21, 0.85, 0.87, -0.01, 0.17, 0.24, -0.61, 0.38, 0.37, 0.44, 0.91, 0.14, -0.39, -0.62, -0.05, -0.55, -0.01, 0.94, 0.42, -0.88, 0.72, -1.25, -0.81, 0.15, -0.6, 0.42, -0.56, -0.68, 0.08, 0.29, 0.03, 0.09, -0.07, -0.53, 0.2, 0.98, 0.53, -0.54, -0.69, -1.18, -0.41, -0.71, -1.04, -0.4, -0.07, -0.29, -0.54, -0.67, -0.71, -0.37, 0.49, -1.54, -1.29, 0.51, -0.11, -0.33, -0.11, 0.17, 0.1, -1.02, 0.19, -0.51, -0.88, -0.9, -0.25, 0.28, 0.58, -0.44, 0.3, -0.31, -0.63, 0.73, -0.42, 0.26, -0.89, -0.9, -1.0, 0.15, -0.66, -0.33, -0.96, 0.09, 0.05, -0.17, -0.21, 0.58, -1.19, -1.03, -0.18, 0.54, -2.19], "report": "Means over 128 cells, each ± its standard error. Learned potentials melted, quenched and relaxed them, and r²SCAN relaxed their middles further.\nThreshold shift from the blank: −0.19 ± 0.05 V. Single cells scatter by 0.61 V, with quartiles of −0.62, −0.23 and +0.24 V.\nThat is a dipole of −0.07 ± 0.02 D for each added cation, counted positive where the hafnia's side is positive.\nFrom the stack with no layer, the shift would be +0.07 ± 0.06 V. The check against measurements didn't settle which zero is better.\nFormal ionic charges on the same atoms, with no electronic screening, would give −0.52 ± 0.30 V from the blank.\nIn 4 of the cells, HSE06 at fixed atoms moves the shift by −0.03 ± 0.02 V. That isn't included.\nNo measured shift was compared for Nb.\nNb: effective coordination number 4.7, with Nb–O bonds of 1.92 Å. Of its oxygens, 24% also bind Si and 55% Hf. Its depths have a standard deviation of 1.8 Å.\nAgainst the stack with no layer, Si–O–Si bridges change by −0.4 ± 0.2 a cell, and oxygens on just one Si by +1.0 ± 0.4. Against the blank, whose HfO₂ itself opens about two bridges, they change by +1.6 ± 0.2 and −3.1 ± 0.4.\nThickness added to the stack with no layer: +3.39 ± 0.02 Å. The melt was held 3.20 Å taller, by an assumed 44.1 Å³ for each added cation with its oxygen, so this thickness mostly repeats an input.\nGap of the whole slab: 4.13 ± 0.04 eV, against 5.09 in the blank. It is r²SCAN's mean of 3.07 eV, plus the 1.06 eV that HSE06 adds in 4 of the cells.\nIn r²SCAN the highest filled state lies 95% on O, with 44% in the two unmelted outer layers. In r²SCAN the lowest empty state lies 65% on Nb, 32% on O, with 0% in the two unmelted outer layers. A state's shares are as our DFT code divides it among the atoms, and another division would give other shares.\nEnergy to take in a cation from Nb₂O₅ (space group 15, relaxed in r²SCAN in VASP): −0.01 ± 0.03 eV. It includes what the fast quench leaves in the glass.\nr²SCAN's root mean square force on the melted atoms was 0.15 eV/Å before it relaxed them. The largest force left in a cell has a median of 0.10 eV/Å, and is at most 1.08.", "run_times": ["melt and quench of 2 cells with the learned potential PET-MAD, 64 runs (172 atoms): 2,460 to 5,323 s each on 4 vCPUs (AMD EPYC, Intel Xeon).", "r²SCAN relaxation in our DFT code, 128 runs (172 atoms): 103 to 619 s each on 16 vCPUs (AMD EPYC, Intel Xeon).", "HSE06 single point in our DFT code, 4 runs (172 atoms): 422 to 573 s each on 16 vCPUs (AMD EPYC)."]}